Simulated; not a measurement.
{"reaction": "Cu(iPrCp)2 → Cu(iPrCp) + iPrCp", "what": "Loss of iPrCp from bis(isopropylcyclopentadienyl)copper as a radical, in the gas", "ligands": {"iPrCp": "isopropylcyclopentadienyl"}, "about": "Each species is calculated as one uncharged molecule in vacuum, in its lowest form found, whatever its form in a real solid, liquid or vapour. Molecules are chosen to fill series, and some have never been made.", "series": ["Loss of iPrCp from M(iPrCp)2 as a radical, in the gas", "Loss of X from CuX2 as a radical, in the gas"], "method": {"program": "The DFT code, in Gaussian basis sets, with all electrons and scalar relativity (X2C).", "structures": "Shapes, conformers and spins were searched with the learned potential OrbMol-v2. The lowest few of each spin were then relaxed in PBE0-D3(BJ), which also gave the harmonic vibrations. That used x2c-TZVPPall on C and H, and the energies' basis on other atoms.", "energies": "Single points on those structures, each with a search for lower electronic states, in x2c-TZVPPall (quadruple zeta from K on) with added diffuse functions, and with no counterpoise correction. Open shells are unrestricted, and so is a singlet where that lowers it. Each species has the spin that is lowest in ωB97M-V, which is the main method. ωB97M(2) is a double hybrid. Its second-order term can fail badly for a partly filled d shell, above all in the first row.", "thermal_terms": "An ideal gas at 1 bar, of rigid rotors with PBE0-D3(BJ)'s unscaled harmonic vibrations. The entropy of modes under about 100 cm⁻¹ is damped by Grimme's formula. Only one conformer counts, so entropies and free energies of floppy molecules are rough. All the methods share these terms, and the spin–orbit shift.", "charges_and_bond_orders": "Intrinsic charges and spin populations come from the DFT code's own form of intrinsic atomic orbitals, and bond orders are Wiberg–Mayer indices in similar orbitals.", "spin_orbit_coupling": "Only degenerate radicals' first-order lowering is counted, from their PBE0 orbitals, or for a free atom from the DFT code's built-in PBE atom."}, "check_against_measurements": "This reaction counts as unchecked, as the check had too few cases like it. On 30 measured transition metals' bond enthalpies (nearly all to F, Cl or methyl, and none of them to Zr or Hf), ωB97M-V is off by a mean of 18 kJ/mol (4.8%), and passes the marks that were set beforehand.", "check_of_the_search": "Of 139 random reactions that were searched again, with 2.5 times the effort and other random starts, 0 of 263 species and 2 of 32 saddles came out over 4 kJ/mol lower. The largest fall in a barrier was 41 kJ/mol (13%). The reaction enthalpies moved by a mean of 0.1 kJ/mol (0.04%). That leaves out 1 whose repeat hadn't ended.", "doubts": ["Some of these results are doubtful; see the notes after them."], "products_less_reactants": {"enthalpy_at_298_K_kJ_per_mol": {"ωB97M-V": 193.7, "PBE0-D3(BJ)": 217.0, "r²SCAN-D4": 252.1, "ωB97M(2)": 224.2}, "agreement": "The 4 values agree on its sign. They span 58 kJ/mol, or 30% of ωB97M-V's.", "its_parts_kJ_per_mol": {"ωB97M-V electronic energy": 203.2, "spin–orbit shift": 0.0, "PBE0-D3(BJ) zero-point energy": -9.8, "heating to 298 K": 0.2}, "PBE0-D3(BJ)_entropy_at_298_K_J_per_mol_K": 205, "ωB97M-V_Gibbs_energy_at_1_bar_kJ_per_mol": {"298 K": 132, "500 K": 88, "700 K": 44}, "D3(BJ)_dispersion's_part_of_PBE0's_value_kJ_per_mol": 29.2}, "the_broken_bond_in_PBE0-D3(BJ)": {"ligand": "iPrCp", "binds": "by 2 of its 5 possible donor atoms", "distances_Å": {"Cu–C": [2.035, 2.038, 2.715, 2.722, 3.056]}, "sum_of_those_bonds'_orders": 0.77, "ligand's_intrinsic_charge_e": -0.41, "ligand's_Bader_charge_e": -0.27, "electronic_energy_to_part_the_unrelaxed_fragments_kJ_per_mol": 257, "their_relaxation_afterwards_kJ_per_mol": {"the rest": -6, "the ligand": -24}}, "ceilings_on_the_rate": {"method": "A rough ceiling, as no path was searched: the equilibrium constant, times the rate at which the two products would rejoin if every collision of hard spheres 5 Å across did so, and at most kT/h. A barrier to rejoining, a change of spin or the need to line up makes the real rate lower, perhaps by powers of ten. It's the forward rate alone, in the high-pressure limit, so a small molecule at a reactor's pressure can be far slower, and a surface far faster. The rates aren't checked against measurements, and an error of 10 kJ/mol changes one 8-fold at 300 °C. The methods share their entropies, whose error can be tenfold too, and isn't in the spread.", "200 °C": {"log10_of_the_rate_per_s": {"ωB97M-V": -0.7, "PBE0-D3(BJ)": -3.3, "r²SCAN-D4": -7.2, "ωB97M(2)": -4.1}, "spread_across_methods_in_powers_of_ten": 6.5, "in_ωB97M-V": {"set_by": "the products' parting", "ΔH_kJ_per_mol": 192, "log10_of_the_prefactor_of_exp(−ΔH/RT)_per_s": 20.5}}, "300 °C": {"log10_of_the_rate_per_s": {"ωB97M-V": 3.1, "PBE0-D3(BJ)": 0.9, "r²SCAN-D4": -2.3, "ωB97M(2)": 0.3}, "spread_across_methods_in_powers_of_ten": 5.3, "in_ωB97M-V": {"set_by": "the products' parting", "ΔH_kJ_per_mol": 191, "log10_of_the_prefactor_of_exp(−ΔH/RT)_per_s": 20.4}}, "400 °C": {"log10_of_the_rate_per_s": {"ωB97M-V": 5.7, "PBE0-D3(BJ)": 3.9, "r²SCAN-D4": 1.2, "ωB97M(2)": 3.3}, "spread_across_methods_in_powers_of_ten": 4.5, "in_ωB97M-V": {"set_by": "the products' parting", "ΔH_kJ_per_mol": 189, "log10_of_the_prefactor_of_exp(−ΔH/RT)_per_s": 20.4}}}, "species": [{"species": "Cu(iPrCp)2", "name": "bis(isopropylcyclopentadienyl)copper", "formula": "C16H22Cu", "spin": "doublet", "⟨S²⟩_in_ωB97M-V": 0.779, "starts_relaxed": {"by the learned potential": 44, "by DFT, until clearly higher": 4}, "in_PBE0-D3(BJ)": {"bonds_to_the_centre": [{"ligand": "iPrCp", "count": 1, "binds": "by 5 of its 5 possible donor atoms", "distances_Å": {"Cu–C": [2.182, 2.186, 2.195, 2.204, 2.231]}, "sum_of_those_bonds'_orders": 0.59, "ligand's_intrinsic_charge_e": -0.65}, {"ligand": "iPrCp", "count": 1, "binds": "by 2 of its 5 possible donor atoms", "distances_Å": {"Cu–C": [2.035, 2.038, 2.715, 2.722, 3.056]}, "sum_of_those_bonds'_orders": 0.77, "ligand's_intrinsic_charge_e": -0.41}], "angles_degrees": {"iPrCp–Cu–iPrCp": [178]}, "centre's_charge_e": {"intrinsic": 1.05, "Bader": 0.67}, "centre's_intrinsic_spin_population": 0.29, "dipole_moment_D": 0.68, "highest_filled_level_eV": -5.43, "orbital_gap_eV": 2.58, "zero_point_energy_kJ_per_mol": 878.9, "entropy_at_298_K_J_per_mol_K": 577, "strongest_harmonic_infrared_bands_[cm⁻¹,km/mol]": [[769, 115], [1343, 69], [1383, 145], [3048, 74], [3125, 83]], "atoms_Å": "Cu 0.000 0.000 0.000; C -1.298 -1.557 -0.809; C -0.038 -2.151 -0.476; C 0.161 -3.292 0.477; C -0.221 -4.613 -0.190; C 1.577 -3.352 1.026; C 0.932 -1.515 -1.271; C 0.277 -0.552 -2.107; C -1.103 -0.606 -1.842; H -2.246 -1.826 -0.368; H -0.522 -3.141 1.320; H -0.133 -5.444 0.514; H 0.437 -4.814 -1.039; H -1.247 -4.586 -0.563; H 2.296 -3.557 0.229; H 1.670 -4.153 1.763; H 1.857 -2.410 1.501; H 1.993 -1.713 -1.263; H 0.764 0.091 -2.824; H -1.869 -0.002 -2.303; C 1.567 0.177 2.617; C 0.168 0.236 2.707; C -0.708 -0.452 3.707; C -2.034 -0.902 3.103; C -0.008 -1.612 4.401; C -0.299 1.123 1.671; C 0.841 1.591 0.956; C 1.989 0.984 1.565; H 2.210 -0.444 3.223; H -0.945 0.297 4.478; H -1.866 -1.650 2.325; H -2.579 -0.073 2.652; H -2.671 -1.346 3.871; H 0.898 -1.289 4.916; H -0.668 -2.068 5.141; H 0.273 -2.382 3.678; H -1.284 1.569 1.637; H 0.864 2.442 0.290; H 3.008 1.111 1.229"}}, {"species": "Cu(iPrCp)", "name": "(isopropylcyclopentadienyl)copper", "formula": "C8H11Cu", "spin": "singlet", "spins_tried": ["singlet", "triplet"], "starts_relaxed": {"by the learned potential": 38, "by DFT, until clearly higher": 3}, "in_PBE0-D3(BJ)": {"bonds_to_the_centre": [{"ligand": "iPrCp", "count": 1, "binds": "by 5 of its 5 possible donor atoms", "distances_Å": {"Cu–C": [2.148, 2.149, 2.155, 2.165, 2.166]}, "sum_of_those_bonds'_orders": 0.66, "ligand's_intrinsic_charge_e": -0.89}], "centre's_charge_e": {"intrinsic": 0.89, "Bader": 0.54}, "dipole_moment_D": 2.04, "highest_filled_level_eV": -5.47, "orbital_gap_eV": 3.36, "zero_point_energy_kJ_per_mol": 438.1, "entropy_at_298_K_J_per_mol_K": 406, "strongest_harmonic_infrared_bands_[cm⁻¹,km/mol]": [[769, 85], [832, 27], [3104, 25], [3114, 54], [3128, 50]], "atoms_Å": "Cu 0.000 0.000 0.000; C 0.857 -1.126 1.617; C 1.891 -0.396 0.955; C 2.855 0.573 1.580; C 2.405 1.036 2.957; C 3.126 1.771 0.679; C 1.927 -0.862 -0.396; C 0.937 -1.872 -0.556; C 0.273 -2.034 0.688; H 0.594 -1.044 2.661; H 3.808 0.041 1.709; H 3.133 1.726 3.386; H 1.444 1.555 2.894; H 2.291 0.200 3.648; H 3.886 2.424 1.116; H 2.211 2.356 0.546; H 3.473 1.467 -0.309; H 2.631 -0.551 -1.152; H 0.750 -2.438 -1.455; H -0.511 -2.744 0.904"}}, {"species": "iPrCp", "name": "isopropylcyclopentadienyl radical", "formula": "C8H11", "smiles": "CC(C)C1=CC=C[CH]1", "spin": "doublet", "⟨S²⟩_in_ωB97M-V": 0.766}], "notes_on_the_results": {"doubts": ["Without the double hybrid the functionals' values of the reaction energy still span 58 kJ/mol, and no CCSD(T) decides between them."]}, "run_times": ["search over shapes, conformers and spins, with the learned potential OrbMol-v2, 3 runs (19 to 39 atoms): 40 to 470 s each on 4 vCPUs (AMD EPYC).", "PBE0-D3(BJ) relaxations and vibrations, in the DFT code (39 atoms): 1,742 s on 16 vCPUs (AMD EPYC).", "single points in four functionals, with PBE0's charges and bond orders, in the DFT code (39 atoms): 423 s on 16 vCPUs (AMD EPYC).", "PBE0-D3(BJ) relaxations and vibrations, in the DFT code, 2 runs (19 to 20 atoms): 66 to 325 s each on 8 vCPUs (AMD EPYC).", "single points in four functionals, with PBE0's charges and bond orders, in the DFT code, 2 runs (19 to 20 atoms): 61 to 625 s each on 8 vCPUs (AMD EPYC).", "PBE0-D3(BJ) single points of the two unrelaxed fragments, in the DFT code (20 atoms): 28 s on 16 vCPUs (AMD EPYC)."]}